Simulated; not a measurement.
{"formula": "Mg2SnO4", "space_group": "P4_122", "property": "infrared spectrum", "method": {"name": "r²SCAN, from the harmonic vibrations at Γ and the Born charges", "program": "dft", "known_error": "In our tests of r²SCAN on 200 measured infrared and Raman lines of 41 crystals, half of the frequencies were within 1.6% and nine in ten within 7%, soft ones worst, but no intensity was compared with a measurement."}, "notes": ["By symmetry, the optical modes are 9A1 + 10B1 + 11B2, seen in Raman spectra alone; 11A2, seen in infrared spectra alone; and 20E, seen in both Raman and infrared spectra.", "Only a few kinds of bond are examined in naming a mode's motion, so it may also stretch others.", "The lines are at their harmonic, transverse frequencies. Stability away from Γ wasn't calculated. Intensities are areas, averaged over directions and for a mole of the formula as it's written. A relative one has the largest as 100, and is null where symmetry forbids the line. Brackets give the direction of the field that is absorbed. Only the main shares of the kinetic energy are given.", "The values leave out spin–orbit coupling.", "The remaining notes are on the crystal's structure and ground state.", "The gap in r²SCAN is typically 20 to 30% too narrow, by our tests."], "caution": "Some of these results are doubtful; see the notes after them.", "structure": {"cell": {"a": 6.113, "c": 8.635}, "sites": [["Mg", "4a", 0, 0.2326, 0], ["Mg", "4c", 0.251, 0.251, 0.375], ["Sn", "4b", 0.5, 0.2343, 0], ["O", "8d", 0.0132, 0.2532, 0.7578], ["O", "8d", 0.2552, 0.4782, 0.9905]], "relaxed_in": "r²SCAN", "starting_structure": "a calculated one from the Alexandria database"}, "values": {"infrared_active_lines": 31, "strongest_line_cm-1": 436, "its_intensity_km_per_mol": 565, "total_intensity_km_per_mol": 4111, "highest_polar_longitudinal_frequency_cm-1": 718, "lines": [{"frequency_cm-1": 115, "symmetry": "B1", "relative_intensity": null, "raman_active": true, "kinetic_energy": "Sn 80%"}, {"frequency_cm-1": 118, "symmetry": "B2", "relative_intensity": null, "raman_active": true, "kinetic_energy": "Sn 74%, O 16%"}, {"frequency_cm-1": 119, "symmetry": "A2 (∥ c)", "relative_intensity": 0, "raman_active": false, "kinetic_energy": "Sn 67%, O 18%"}, {"frequency_cm-1": 130, "symmetry": "E (⊥ c)", "relative_intensity": 0, "raman_active": true, "kinetic_energy": "Sn 82%"}, {"frequency_cm-1": 147, "symmetry": "A1", "relative_intensity": null, "raman_active": true, "kinetic_energy": "Sn 62%, Mg 20%, O 18%"}, {"frequency_cm-1": 195, "symmetry": "E (⊥ c)", "relative_intensity": 0, "raman_active": true, "kinetic_energy": "Sn 67%, Mg 20%"}, {"frequency_cm-1": 199, "symmetry": "B1", "relative_intensity": null, "raman_active": true, "kinetic_energy": "Mg 72%, O 28%"}, {"frequency_cm-1": 221, "symmetry": "A2 (∥ c)", "relative_intensity": 0, "raman_active": false, "kinetic_energy": "Mg 51%, Sn 30%, O 19%"}, {"frequency_cm-1": 224, "symmetry": "B2", "relative_intensity": null, "raman_active": true, "kinetic_energy": "Sn 60%, Mg 26%"}, {"frequency_cm-1": 235, "symmetry": "E (⊥ c)", "relative_intensity": 1, "raman_active": true, "kinetic_energy": "Mg 57%, O 23%, Sn 20%"}, {"frequency_cm-1": 243, "symmetry": "A2 (∥ c)", "relative_intensity": 0, "raman_active": false, "kinetic_energy": "O 57%, Mg 38%"}, {"frequency_cm-1": 248, "symmetry": "B2", "relative_intensity": null, "raman_active": true, "kinetic_energy": "O 44%, Mg 38%, Sn 18%"}, {"frequency_cm-1": 254, "symmetry": "E (⊥ c)", "relative_intensity": 6, "raman_active": true, "kinetic_energy": "Mg 68%, O 26%"}, {"frequency_cm-1": 266, "symmetry": "E (⊥ c)", "relative_intensity": 1, "raman_active": true, "kinetic_energy": "O 49%, Mg 41%"}, {"frequency_cm-1": 269, "symmetry": "B1", "relative_intensity": null, "raman_active": true, "kinetic_energy": "Mg 61%, O 39%"}, {"frequency_cm-1": 272, "symmetry": "A1", "relative_intensity": null, "raman_active": true, "kinetic_energy": "Mg 61%, Sn 28%"}, {"frequency_cm-1": 273, "symmetry": "A2 (∥ c)", "relative_intensity": 9, "raman_active": false, "kinetic_energy": "Mg 59%, O 37%"}, {"frequency_cm-1": 287, "symmetry": "E (⊥ c)", "relative_intensity": 0, "raman_active": true, "kinetic_energy": "Mg 67%, O 32%"}, {"frequency_cm-1": 298, "symmetry": "B2", "relative_intensity": null, "raman_active": true, "kinetic_energy": "Mg 78%"}, {"frequency_cm-1": 312, "symmetry": "E (⊥ c)", "relative_intensity": 0, "raman_active": true, "kinetic_energy": "O 62%, Mg 37%"}, {"frequency_cm-1": 330, "symmetry": "A2 (∥ c)", "relative_intensity": 2, "raman_active": false, "kinetic_energy": "O 54%, Mg 41%"}, {"frequency_cm-1": 333, "symmetry": "A1", "relative_intensity": null, "raman_active": true, "kinetic_energy": "O 89%"}, {"frequency_cm-1": 335, "symmetry": "B1", "relative_intensity": null, "raman_active": true, "kinetic_energy": "Mg 58%, O 38%", "motion": "stretches Mg–O"}, {"frequency_cm-1": 338, "symmetry": "B2", "relative_intensity": null, "raman_active": true, "kinetic_energy": "O 69%, Mg 24%"}, {"frequency_cm-1": 345, "symmetry": "E (⊥ c)", "relative_intensity": 86, "raman_active": true, "kinetic_energy": "O 70%, Mg 17%"}, {"frequency_cm-1": 366, "symmetry": "A1", "relative_intensity": null, "raman_active": true, "kinetic_energy": "Mg 72%, O 26%"}, {"frequency_cm-1": 376, "symmetry": "B1", "relative_intensity": null, "raman_active": true, "kinetic_energy": "O 60%, Mg 39%", "motion": "stretches Mg–O"}, {"frequency_cm-1": 378, "symmetry": "E (⊥ c)", "relative_intensity": 0, "raman_active": true, "kinetic_energy": "Mg 48%, O 46%", "motion": "stretches Mg–O"}, {"frequency_cm-1": 379, "symmetry": "B2", "relative_intensity": null, "raman_active": true, "kinetic_energy": "O 75%, Mg 23%", "motion": "stretches Mg–O"}, {"frequency_cm-1": 388, "symmetry": "E (⊥ c)", "relative_intensity": 66, "raman_active": true, "kinetic_energy": "O 65%, Mg 32%", "motion": "stretches Mg–O"}, {"frequency_cm-1": 395, "symmetry": "A2 (∥ c)", "relative_intensity": 78, "raman_active": false, "kinetic_energy": "O 52%, Mg 43%", "motion": "stretches Mg–O"}, {"frequency_cm-1": 402, "symmetry": "A1", "relative_intensity": null, "raman_active": true, "kinetic_energy": "O 86%", "motion": "stretches Mg–O"}, {"frequency_cm-1": 413, "symmetry": "A2 (∥ c)", "relative_intensity": 63, "raman_active": false, "kinetic_energy": "Mg 74%, O 19%", "motion": "stretches Mg–O"}, {"frequency_cm-1": 418, "symmetry": "E (⊥ c)", "relative_intensity": 3, "raman_active": true, "kinetic_energy": "Mg 71%, O 20%"}, {"frequency_cm-1": 432, "symmetry": "A2 (∥ c)", "relative_intensity": 10, "raman_active": false, "kinetic_energy": "O 78%, Mg 17%", "motion": "stretches Sn–O"}, {"frequency_cm-1": 436, "symmetry": "E (⊥ c)", "relative_intensity": 100, "raman_active": true, "kinetic_energy": "O 83%", "motion": "stretches Mg–O"}, {"frequency_cm-1": 445, "symmetry": "A2 (∥ c)", "relative_intensity": 16, "raman_active": false, "kinetic_energy": "O 69%, Mg 24%", "motion": "stretches Mg–O"}, {"frequency_cm-1": 453, "symmetry": "E (⊥ c)", "relative_intensity": 59, "raman_active": true, "kinetic_energy": "O 59%, Mg 40%", "motion": "stretches Mg–O"}, {"frequency_cm-1": 460, "symmetry": "B1", "relative_intensity": null, "raman_active": true, "kinetic_energy": "O 70%, Mg 23%", "motion": "stretches Mg–O"}, {"frequency_cm-1": 461, "symmetry": "B2", "relative_intensity": null, "raman_active": true, "kinetic_energy": "O 71%, Mg 29%", "motion": "stretches Mg–O"}, {"frequency_cm-1": 477, "symmetry": "B2", "relative_intensity": null, "raman_active": true, "kinetic_energy": "Mg 56%, O 23%, Sn 22%"}, {"frequency_cm-1": 489, "symmetry": "A1", "relative_intensity": null, "raman_active": true, "kinetic_energy": "O 96%", "motion": "stretches Sn–O and Mg–O"}, {"frequency_cm-1": 494, "symmetry": "E (⊥ c)", "relative_intensity": 15, "raman_active": true, "kinetic_energy": "O 85%", "motion": "stretches Mg–O and Sn–O"}, {"frequency_cm-1": 501, "symmetry": "E (⊥ c)", "relative_intensity": 14, "raman_active": true, "kinetic_energy": "O 87%", "motion": "stretches Sn–O"}, {"frequency_cm-1": 504, "symmetry": "B2", "relative_intensity": null, "raman_active": true, "kinetic_energy": "O 87%", "motion": "stretches Mg–O"}, {"frequency_cm-1": 505, "symmetry": "B1", "relative_intensity": null, "raman_active": true, "kinetic_energy": "O 87%", "motion": "stretches Mg–O"}, {"frequency_cm-1": 514, "symmetry": "B1", "relative_intensity": null, "raman_active": true, "kinetic_energy": "O 89%", "motion": "stretches Sn–O"}, {"frequency_cm-1": 528, "symmetry": "A2 (∥ c)", "relative_intensity": 56, "raman_active": false, "kinetic_energy": "O 85%", "motion": "stretches Mg–O and Sn–O"}, {"frequency_cm-1": 534, "symmetry": "B1", "relative_intensity": null, "raman_active": true, "kinetic_energy": "O 83%", "motion": "stretches Mg–O and Sn–O"}, {"frequency_cm-1": 541, "symmetry": "A1", "relative_intensity": null, "raman_active": true, "kinetic_energy": "O 82%, Mg 18%", "motion": "stretches Mg–O"}, {"frequency_cm-1": 546, "symmetry": "E (⊥ c)", "relative_intensity": 5, "raman_active": true, "kinetic_energy": "O 88%"}, {"frequency_cm-1": 562, "symmetry": "E (⊥ c)", "relative_intensity": 98, "raman_active": true, "kinetic_energy": "O 87%", "motion": "stretches Sn–O and Mg–O"}, {"frequency_cm-1": 569, "symmetry": "B2", "relative_intensity": null, "raman_active": true, "kinetic_energy": "O 93%", "motion": "stretches Sn–O"}, {"frequency_cm-1": 586, "symmetry": "E (⊥ c)", "relative_intensity": 11, "raman_active": true, "kinetic_energy": "O 91%", "motion": "stretches Sn–O"}, {"frequency_cm-1": 588, "symmetry": "A2 (∥ c)", "relative_intensity": 9, "raman_active": false, "kinetic_energy": "O 85%", "motion": "stretches Mg–O and Sn–O"}, {"frequency_cm-1": 592, "symmetry": "A1", "relative_intensity": null, "raman_active": true, "kinetic_energy": "O 94%", "motion": "stretches Sn–O"}, {"frequency_cm-1": 630, "symmetry": "E (⊥ c)", "relative_intensity": 2, "raman_active": true, "kinetic_energy": "O 90%", "motion": "stretches Sn–O and Mg–O"}, {"frequency_cm-1": 631, "symmetry": "B1", "relative_intensity": null, "raman_active": true, "kinetic_energy": "O 94%", "motion": "stretches Sn–O"}, {"frequency_cm-1": 635, "symmetry": "B2", "relative_intensity": null, "raman_active": true, "kinetic_energy": "O 98%", "motion": "stretches Sn–O and Mg–O"}, {"frequency_cm-1": 667, "symmetry": "E (⊥ c)", "relative_intensity": 15, "raman_active": true, "kinetic_energy": "O 89%", "motion": "stretches Mg–O and Sn–O"}, {"frequency_cm-1": 668, "symmetry": "A1", "relative_intensity": null, "raman_active": true, "kinetic_energy": "O 98%", "motion": "stretches Sn–O and Mg–O"}]}, "ground_state": {"method": "r²SCAN", "program": "dft", "energy_above_hull_meV_per_atom": 0, "magnetic_order": "none"}, "notes_on_the_results": {"notes": ["The second strongest line, at 562 cm⁻¹, is 98% as strong as the strongest, so a small error could make them change places.", "The Born charges, as means over directions and each element's atoms, are 2.03 for Mg, 3.64 for Sn and −1.93 for O. A line's dipole needn't follow from the mean Born charges, since their principal values run from 1.61 to 2.48 for Mg."]}, "run_times": {"this_property": ["r²SCAN DFPT Γ-point phonons, permittivity and Born charges with their ground state (28 atoms, 36 k-points, further k-points of its own for the field's response): 95 s on 16 vCPUs (AMD EPYC)."]}}